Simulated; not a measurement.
{"formula": "Ba2SrTi2O7", "space_group": "I4/mmm", "property": "effective masses", "method": {"name": "r²SCAN without spin–orbit coupling or phonons, as the bare bands' conductivity masses, averaged over each edge's carriers at 300 K", "program": "The DFT code and BoltzTraP2 26.3.1", "known_error": "We have no test on bands as narrow as its holes', whose masses depend strongly on the functional, and whose real carriers often hop as small polarons, while in our tests the electrons' masses of 12 semiconductors were 8% off HSE06's."}, "notes": ["A carrier's mass is the harmonic mean over directions.", "The distance to the next band is the least at one k-point, among the states within 0.1 eV of the edge.", "Values are capped at 50 mₑ. A heavier mass is only rough, and the interpolation's noise can make it far too light.", "Coordinates of k are in the reciprocal axes of the conventional cell.", "The remaining notes are on the crystal's structure and ground state.", "The gap in r²SCAN is typically 20 to 30% too narrow, by our tests."], "structure": {"cell": {"a": 3.965, "c": 21.178}, "sites": [["Ba", "4e", 0, 0, 0.1826], ["Sr", "2a", 0, 0, 0], ["Ti", "4e", 0, 0, 0.4075], ["O", "2b", 0, 0, 0.5], ["O", "4e", 0, 0, 0.3149], ["O", "8g", 0, 0.5, 0.0908]], "relaxed_in": "r²SCAN", "starting_structure": "a calculated one, made by putting other elements into a structure from the Materials Project or the Crystallography Open Database and relaxing it with the learned potential PET-OMat"}, "values": {"electron_mass_mₑ": 0.7, "electron_masses_by_direction_mₑ": {"in the ab plane": 0.47, "along c": "over 50"}, "electron_density_of_states_mass_mₑ": 1.5, "effective_density_of_conduction_states_at_300_K_per_cm3": 4.8e+19, "conduction_bottom_at": "Γ", "distance_to_the_next_conduction_band_eV": 0.07, "hole_mass_mₑ": 4.8, "hole_masses_by_direction_mₑ": {"in the ab plane": 3.6, "along c": 13}, "hole_density_of_states_mass_mₑ": 13, "effective_density_of_valence_states_at_300_K_per_cm3": 1.2e+21, "valence_top_at": "zone-boundary point k = (0.5, 0, 0.5)", "distance_to_the_next_valence_band_eV": 0.0}, "ground_state": {"method": "r²SCAN", "program": "dft", "energy_above_hull_meV_per_atom": 10, "magnetic_order": "none"}, "notes_on_the_results": {"notes": ["Electrons, whose edge lies at Γ: 0.47 mₑ in the ab plane and 3900 along c, with a harmonic mean of 0.70. Their density-of-states mass, with all bands and valleys, is 1.54 mₑ. At the edge's own wavevector, the next band lies 0.07 eV higher. Among the states within 0.1 eV of the edge, that vertical distance is no smaller."]}, "run_times": {"this_property": ["r²SCAN single point with band energies, 3 runs (12 atoms, 64 k-points): from 8 s (bands at 1 k-point) to 10 s (bands at 45 k-points) on 4 vCPUs (AMD EPYC), summing to 27 s.", "r²SCAN single point with band energies, 4 runs (12 atoms, 64 k-points): from 9 s (bands at 238 k-points) to 20 s (bands at 320 k-points) on 16 vCPUs (AMD EPYC), summing to 54 s.", "BoltzTraP2, band interpolation and Boltzmann transport (12 atoms, 8 bands, 503 irreducible k-points): 22 s on 4 vCPUs (AMD EPYC).", "Together these used 18 vCPU-minutes."]}}